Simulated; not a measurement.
{"guest": "Ge", "face": "θ-CuAl₂(001)", "about": "Ge in place of Cu, from the face inwards. That bears on whether it gathers at the face of a growing film of CuAl2, or is buried in it. The face was cut from the crystal with a = 6.04, c = 4.87 Å, with Al outermost.", "method": "Plane-wave PAW DFT in VASP 6.6.1, with its usual datasets at 450 eV. rev-vdW-DF2 made the structures, from the proposals of the learned potential PET-MAD. RPBE, BEEF-vdW and r²SCAN+rVV10 are single points on those, with all lengths scaled to each one's own lattice. The face is an ideal one, in a small cell with no other defect, and energies are electronic unless they say otherwise. The slab is Al48Cu20, 11.9 Å thick with its lowest 24 atoms held, in a cell of 0.73 nm² by 25.7 Å. Its k-mesh is 3×3 for structures and 4×4 shifted for energies, which are extrapolated from a Gaussian smearing of 0.2 eV, and have a dipole correction. The slab's runs have no spin, and each state was tested for a magnet from one start in rev-vdW-DF2. Against rev-vdW-DF2's, lengths are +1.1% in RPBE, +0.4% in BEEF-vdW, -1.1% in r²SCAN+rVV10. The guest is counted from solid Ge, and the atom that it replaces from solid Cu, which needn't be in equilibrium with this compound.", "search": "One Cu atom was replaced in each of 2 of its planes. At each site, PET-MAD relaxed 32 starts up to 1.5 Å off the site, and DFT the lowest one or two that stayed within 2.4 Å of it and left the other atoms on theirs. Any structure in which whole planes of the film had slid was set aside, even if lower, since these values are for the unfaulted film. The guest may be lower between the atoms, on top of the face, or where a neighbour has filled the site, none of which is sought here, and nor is any barrier.", "known_errors": ["Our check against measurements, mostly quoted ones, had only lone atoms in pure metals, with no halogen and only two on a lattice site. It added the interstitials' zero-point energies. For the deepest H's energy against the enthalpy of solution in the bulk, in 14 cases (H), rev-vdW-DF2 was off by a mean 0.11 eV (24% of their mean size), and by 21% in the changes between them, which met our mark. The first figure is 42% in RPBE, 52% in BEEF-vdW and 23% in r²SCAN+rVV10. For the face's state against the deepest, beside the enthalpy of segregation, in 15 cases (C, S, Si and H), rev-vdW-DF2 was off by a mean 0.29 eV (23% of their mean size), and by 56% in the changes between them, which missed our mark. The first figure is 25% in RPBE, 25% in BEEF-vdW and 30% in r²SCAN+rVV10. Those on a lattice site were off by 0.70 eV (50%) and 0.75 eV (79%), against measurements that we had marked beforehand as weak.", "In random samples, the differences between a case's states and tops moved by a mean 0.01 eV (1% of their mean size) and at most 0.10 eV, in 174 cases, with two more k-points each way in rev-vdW-DF2. Lone atoms' formation energies then moved by a mean 0.01 eV (1% of their mean size) and at most 0.14 eV, in 171 cases. The Bader charges' grid wasn't tested.", "Our DFT code, a second code with its own datasets, differed on the energies between states and tops by a mean 0.02 eV (1% of their mean size) and at most 0.14 eV, in 122 cases, and in r²SCAN+rVV10 by a mean 0.02 eV (1% of their mean size) and at most 0.15 eV, in 122 cases. It didn't repeat the formation energies.", "On lattice sites, a larger slab moved those differences in rev-vdW-DF2 by a mean 0.11 eV (13% of their mean size) and at most 0.53 eV, in 18 cases, and the formation energies by a mean 0.09 eV (5% of their mean size) and at most 0.59 eV, in 20 cases.", "Between the atoms, a larger slab moved those differences in rev-vdW-DF2 by a mean 0.08 eV (4% of their mean size) and at most 0.37 eV, in 9 cases, and the formation energies by a mean 0.05 eV (4% of their mean size) and at most 0.20 eV, in 9 cases.", "With three times the starts, on the same potential, 1 of 119 states and 1 of 15 tops were new or over 0.05 eV lower."], "sites": [{"site_under_the_outermost_atoms_Å": 1.0, "the_guest_lies": "beside or over the vacancy, rather than in it", "formation_energy_eV": {"rev-vdW-DF2": 0.48, "RPBE": 0.48, "BEEF-vdW": 0.48, "r²SCAN+rVV10": 0.6, "range": "0.12 eV, 24% of their mean size", "signs": "agree"}, "energy_over_that_at_3.5_Å_eV": {"rev-vdW-DF2": -0.73, "RPBE": -0.74, "BEEF-vdW": -0.77, "r²SCAN+rVV10": -0.84, "range": "0.11 eV, 14% of their mean size", "signs": "agree"}, "in_rev-vdW-DF2": {"move_off_the_site_Å": 2.04, "height_over_the_clean_face's_outermost_atoms_Å": 1.06, "nearest_neighbours_Å": {"Al": [2.59, 2.59, 2.59, 2.59]}, "bader_charge_e": -1.4, "largest_move_of_a_film_atom_Å": 0.19, "it_and_its_neighbours_Å": "Ge 0.00 0.00 1.06; Al 2.18 0.97 0.06; Al 0.95 -2.19 0.06; Al -2.19 -0.96 0.06; Al -0.98 2.18 0.06"}}, {"site_under_the_outermost_atoms_Å": 3.5, "the_guest_lies": "in the site", "formation_energy_eV": {"rev-vdW-DF2": 1.21, "RPBE": 1.23, "BEEF-vdW": 1.26, "r²SCAN+rVV10": 1.44, "range": "0.23 eV, 18% of their mean size", "signs": "agree"}, "in_rev-vdW-DF2": {"move_off_the_site_Å": 0.13, "height_over_the_clean_face's_outermost_atoms_Å": -3.33, "nearest_neighbours_Å": {"Cu": [2.49, 2.61], "Al": [2.67, 2.67, 2.67, 2.67, 2.75, 2.75, 2.75, 2.75]}, "bader_charge_e": -1.64, "largest_move_of_a_film_atom_Å": 0.25, "it_and_its_neighbours_Å": "Ge 0.00 0.00 -3.33; Cu 0.00 0.00 -5.82; Cu 0.00 0.00 -0.72; Al -0.80 2.24 -2.12; Al 0.81 -2.24 -2.12; Al -2.24 -0.81 -2.12; Al 2.24 0.80 -2.12; Al -2.21 0.83 -4.74; Al -0.83 -2.21 -4.74; Al 0.83 2.21 -4.74; Al 2.21 -0.83 -4.74"}}], "run_times": ["rev-vdW-DF2 single points on a crystal at several volumes in VASP, 3 runs (1 to 6 atoms): 406 to 756 s each on 16 vCPUs (AMD EPYC).", "RPBE single points on a crystal at several volumes in VASP, 3 runs (1 to 6 atoms): 24 to 125 s each on 16 vCPUs (AMD EPYC).", "BEEF-vdW single points on a crystal at several volumes in VASP, 3 runs (1 to 6 atoms): 333 to 625 s each on 16 vCPUs (AMD EPYC).", "r²SCAN+rVV10 single points on a crystal at several volumes in VASP, 3 runs (1 to 6 atoms): 81 to 693 s each on 16 vCPUs (AMD EPYC).", "a search with the learned potential PET-MAD, 3 runs (68 atoms): 51 to 65 s each on 16 vCPUs (AMD EPYC, Intel Xeon).", "rev-vdW-DF2 relaxation of a slab in VASP, with the learned potential PET-MAD choosing the steps, 6 runs (68 atoms): 748 to 1,599 s each on 16 vCPUs (AMD EPYC, Intel Xeon).", "rev-vdW-DF2 single point on a slab in VASP, with Bader's charges by critic2, 3 runs (68 atoms): 421 to 563 s each on 16 vCPUs (AMD EPYC).", "RPBE, BEEF-vdW and r²SCAN+rVV10 single points on a slab in VASP, 3 runs (68 atoms): 2,288 to 2,550 s each on 16 vCPUs (AMD EPYC, Intel Xeon).", "rev-vdW-DF2 test for spin in VASP, 3 runs (68 atoms): 1,653 to 7,486 s each on 16 vCPUs (AMD EPYC)."]}